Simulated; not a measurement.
{"formula": "Cu3(PO4)2·H2O", "space_group": "C2/c", "property": "orbital make-up of the electronic states", "method": {"name": "r²SCAN+U (U = 3 eV on Cu), with Löwdin's projections of the states", "program": "our DFT code", "known_error": "In our tests on eleven compounds of Cr to Ni, VASP's U, which acts on other orbitals than our DFT code's, gave the d states 1 to 9 points more of the valence edge, in one made the lowest empty state another band's, and moved the d states' centre up by up to 0.4 eV and the anion's p down by up to 0.6 in the five where those were compared, while another choice of orbitals often changes a share by 10 to 60% of itself."}, "notes": ["Our DFT code projects the states on free atoms' orbitals, made orthogonal by Löwdin's method, and our own script averages over energy, so counts and shares are approximate.", "A shell's centre is the mean energy of the middle 80% of its filled states, over all its element's atoms, and its marks are the means around their 10% and 90% points. Its count includes its share of the bonds, so a formally empty shell has one too.", "What a shell has below the lowest energy that is counted, as in the 2s bands of N, O and F, is left out, so its count can be short.", "Energies are from the valence-band top, and states are counted down to −12 eV. A shell may have gaps between its marks, so its centre is a mean and needn't be a level. Weight in a distant band can pull a mark far out, and the centre too.", "The U lowers the filled states of the shell that it acts on and raises the empty ones, so these figures depend on its size.", "The shares of the highest filled and the lowest empty state are means over any states that are degenerate with them. Those within 0.3 eV can differ, since a flatter band nearby can outweigh that state.", "The rest of the states lies in shells that aren't named, such as most elements' outer s, or in no orbital, as between the atoms. Most metals' empty p shells aren't projected on, so their neighbours' counts and shares take in part of that weight.", "The remaining notes are on the crystal's structure and ground state.", "In our tests on ten oxides and oxychlorides of divalent Cu, the gap in r²SCAN with a U missed measured ones by 0.4 eV on average, and was from 1.0 too narrow to 0.4 too wide.", "r²SCAN+U can choose the wrong magnetic order, or give one to a crystal that really has none."], "caution": "The crystal's structure or ground state is in some doubt; see the notes after the results.", "values": {"filled_shells": {"Cu 3d": {"electrons_per_atom": 9.2, "centre_eV": -3.3, "lower_mark_eV": -5.6, "upper_mark_eV": -1.3}, "H 1s": {"electrons_per_atom": 0.4, "centre_eV": -7.31, "lower_mark_eV": -8.4, "upper_mark_eV": -4.1}, "P 3p": {"electrons_per_atom": 1.0, "centre_eV": -5.34, "lower_mark_eV": -7.1, "upper_mark_eV": -2.2}, "O 2p": {"electrons_per_atom": 5.1, "centre_eV": -3.32, "lower_mark_eV": -7.2, "upper_mark_eV": -0.6}}, "shares_within_0.3_eV_of_the_valence_band_top_percent": {"O 2p": 82, "Cu 3d": 16, "the rest": 2}, "shares_within_0.3_eV_of_the_conduction_band_bottom_percent": {"Cu 3d": 73, "O 2p": 21, "P 3p": 1, "the rest": 6}, "shares_of_the_highest_filled_state_percent": {"O 2p": 81, "Cu 3d": 17, "the rest": 2}, "shares_of_the_lowest_empty_state_percent": {"Cu 3d": 75, "O 2p": 18, "P 3p": 1, "the rest": 6}}, "structure": {"cell": {"a": 17.841, "b": 6.198, "c": 12.114, "beta": 103.82}, "sites": [["Cu", "8f", 0.0885, 0.1864, 0.3586], ["Cu", "8f", 0.1133, 0.4136, 0.6775], ["Cu", "8f", 0.2337, 0.0954, 0.8996], ["H", "8f", 0.0308, -0.0087, 0.1369], ["H", "8f", 0.0481, 0.2307, 0.0965], ["P", "8f", 0.0674, 0.322, 0.9032], ["P", "8f", 0.2486, 0.106, 0.6451], ["O", "8f", 0.0187, 0.2624, 0.6235], ["O", "8f", 0.0229, 0.1488, 0.1488], ["O", "8f", 0.0816, 0.4917, 0.3237], ["O", "8f", 0.0964, 0.3827, 0.0273], ["O", "8f", 0.1102, 0.1211, 0.8718], ["O", "8f", 0.1648, 0.1648, 0.626], ["O", "8f", 0.2029, 0.2063, 0.3894], ["O", "8f", 0.2139, 0.4427, 0.2276], ["O", "8f", 0.2425, 0.4048, 0.9257]], "relaxed_in": "r²SCAN+U (U = 3 eV on Cu)", "starting_structure": "a measured one from the Crystallography Open Database"}, "ground_state": {"method": "r²SCAN+U", "program": "our DFT code", "energy_above_hull_meV_per_atom": 0, "magnetic_order": "antiferromagnetic"}, "notes_on_the_results": {"notes": ["The remaining notes are on the crystal's structure and ground state.", "In rougher runs, whose k-points may differ, another magnetic order lies only 2.9 meV per Cu above the one that is given, and has a gap in r²SCAN+U that is about 0.3 eV narrower.", "The electrons with a U may settle in several states, and this is the lowest that a search found in this cell."]}, "run_times": {"this_property": ["Our DFT code, r²SCAN+U single point with density of states (128 atoms, 36 k-points, 175-point k-mesh for the density of states, spin-polarised): 15 min on 32 vCPUs (AMD EPYC)."]}}